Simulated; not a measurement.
{"formula": "SrY2RhO6", "space_group": "P2_1/c", "property": "surface energy and band edges", "of": {"face": "(0 1 0)", "termination": "O, with O at 0.50 Å, O at 0.68 Å and Y at 1.20 Å beneath it as cut"}, "method": {"name": "r²SCAN on a slab, with HSE06 for the band edges that are marked so", "program": "dft", "known_error": "Magnets with a gap are untested, and on ten faces of other crystals ionisation energies were on average 0.8 eV too low in r²SCAN and 0.4 eV off in HSE06, and up to 1.7 and 1.1 too low."}, "notes": ["The slab was started in the crystal's magnetic order, and no other was tried at the face.", "The moments are sizes, for each element's outermost atoms, however deep those lie. Each is within a sphere whose radius is about 0.4 of its atom's shortest bond, so a change in that bond at the face changes the value by that alone.", "The cut parts a slightly buckled plane of atoms, and a face that ends in the whole plane can have very different values.", "The cut breaks 8.8 Y–O (2.25 to 2.43 Å), 4.4 Rh–O (2.04 Å) and 4.4 Sr–O (2.32 Å) bonds per nm², for the two new faces together.", "The slab's atoms weren't shaken in DFT, so any distortion that orders the orbitals at the face may have been missed. In our tests with a U on six faces whose ions have a choice of orbitals, shaking lowered two surface energies, by 12 and 23%.", "The slab is bare and stoichiometric. A learned potential (PET-OMat) chose its cut and starting positions, from which r²SCAN relaxed it, with its middle held. A reconstruction may have been missed.", "The remaining notes are on the crystal's structure and ground state.", "r²SCAN can choose the wrong magnetic order, or give one to a crystal that really has none."], "caution": "Some of these results are doubtful; see the notes after them.", "structure": {"cell": {"a": 5.482, "b": 5.976, "c": 9.948, "beta": 123.19}, "sites": [["Y", "4e", 0.2126, 0.0372, 0.7198], ["Sr", "2a", 0, 0, 0], ["Rh", "2d", 0.5, 0, 0.5], ["O", "4e", 0.1644, 0.1539, 0.4762], ["O", "4e", 0.2247, 0.7378, 0.3828], ["O", "4e", 0.4273, 0.124, 0.2866]], "relaxed_in": "r²SCAN", "starting_structure": "a guess, made by putting other elements into a known structure and scaling its cell", "slab": {"atoms": 120, "thickness_A": 17.9, "surface_cell": {"a": 9.95, "b": 9.99, "gamma": 66.7}}}, "values": {"surface_energy_J_per_m2": 1.1, "ionisation_energy_eV": 4.04, "electron_affinity_eV": 3.67, "ionisation_energy_hse06_eV": 5.04, "electron_affinity_hse06_eV": 3.17, "gap_at_face_eV": 0.37, "tensile_surface_stress_averaged_over_directions_N_per_m": 1.9, "outer_atoms_move_out_from_slab_middle_A": {"O": -0.67}, "moment_within_spheres_of_topmost_atoms_μB": {"Rh": 0.43}, "their_moment_within_spheres_in_the_crystal_μB": {"Rh": 0.55}}, "ground_state": {"method": "r²SCAN", "program": "dft", "energy_above_hull_meV_per_atom": 139, "magnetic_order": "antiferromagnetic"}, "notes_on_the_results": {"notes": ["Relaxing forms new Y–O bonds of 2.27 Å in place of severed ones.", "It moves O atoms by up to 1.5 Å, so the values are of a face that has rearranged, and may no longer end as it was cut.", "Relaxed in a learned potential, the crystal itself gains a little by distorting, which may have lowered this surface energy by up to 0.06 J/m².", "The remaining notes are on the crystal's structure and ground state.", "The crystal's relaxation moved far from the starting structure.", "Without a U, the gap in r²SCAN of a compound with moments on an open d shell can be several times too narrow.", "The ground state leaves out spin–orbit coupling, which is strong on Rh, and can change or remove the moments, and with them the order and any gap."]}, "run_times": {"this_property": ["The learned potential PET-OMat, first guess at the structure, which DFT may not use (40 atoms): 10 s on 4 vCPUs (Intel Xeon).", "The learned potential PET-OMat, screening and relaxations of candidate slabs, 4 runs: from 96 s (at most 96 atoms, 1 face) to 9.6 min (at most 200 atoms, 9 faces) on 16 vCPUs (AMD EPYC), summing to 17 min.", "r²SCAN relaxation in a fixed cell, 8 runs (spin-polarised, cell with vacuum): from 3.7 min (120 atoms, 9 k-points, 8 steps) to 38 min (80 atoms, 12 k-points, 23 steps) on 16 vCPUs, summing to 2.2 h.", "r²SCAN relaxation in a fixed cell (120 atoms, 28 k-points, spin-polarised, cell with vacuum, 7 steps): 25 min on 32 vCPUs (Intel Xeon).", "r²SCAN single point, 16 runs (spin-polarised): from 32 s (40 atoms, 81 k-points) to 18 min (120 atoms, 15 k-points, cell with vacuum) on 16 vCPUs, summing to 92 min.", "r²SCAN single point, 3 runs (120 atoms, 50 k-points, spin-polarised, cell with vacuum): 17 to 27 min each on 32 vCPUs (Intel Xeon), summing to 64 min.", "r²SCAN single point with band energies, 5 runs (spin-polarised): from 12 s (40 atoms, 18 k-points, bands at 1 k-point) to 25 min (120 atoms, 15 k-points, bands at 22 k-points, cell with vacuum) on 16 vCPUs, summing to 40 min.", "r²SCAN single point with band energies (120 atoms, 50 k-points, bands at 22 k-points, spin-polarised, cell with vacuum): 25 min on 32 vCPUs (Intel Xeon).", "HSE06 single point with band energies (40 atoms, 18 k-points, bands at 2 k-points, spin-polarised): 1.8 min on 32 vCPUs (Intel Xeon).", "HSE06 single point, 2 runs (spin-polarised, cell with vacuum): 13 min (80 atoms, 8 k-points) and 29 min (120 atoms, 4 k-points) on 32 vCPUs (Intel Xeon).", "HSE06 single point (80 atoms, 4 k-points, spin-polarised, cell with vacuum): 12 min on 16 vCPUs (Intel Xeon).", "Together these used 163 vCPU-hours.", "These runs were for 4 cuts of its faces together."]}}